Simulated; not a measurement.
{"formula": "La2CoCu", "space_group": "Amm2", "property": "electric field gradients and quadrupole couplings", "method": {"name": "r²SCAN", "program": "dft", "known_error": "In our tests on 74 crystals, none a known magnet or with a U, 83 quadrupole couplings lay typically 10% from the measured ones, but small ones can be far off, and in four salts with nearly degenerate d orbitals Fe's Mössbauer splittings were mostly 1.6 to 3 times too large."}, "notes": ["The gradients are for atoms at rest. Vzz is the tensor's principal value of largest size. A coupling is the size of eQVzz/h, for the isotope's tabulated quadrupole moment Q (Stone, IAEA, INDC(NDS)-0833, 2021). A site's number counts its element's sites in the structure's order.", "The gradients are those of the magnetic state, whose order, uneven filling of the orbitals or slight distortion can give a site a gradient or an asymmetry that the structure's symmetry forbids. Where it makes a site's atoms differ, the largest is given. An NQR line leaves out the hyperfine field of that order, which would split it.", "The remaining notes are on the crystal's structure and ground state.", "r²SCAN puts the magnetic metals Cr, Fe and Co too low in energy beside many of their compounds, so one that has been made can seem unstable, most of all where that element is among its competing phases.", "r²SCAN can give a metal moments that are too large, or that the real one lacks, and can choose the wrong order."], "caution": "Some of these results are doubtful; see the notes after them.", "structure": {"cell": {"a": 4.611, "b": 3.833, "c": 10.863}, "sites": [["La", "2a", 0, 0, 0], ["La", "2b", 0.5, 0, 0.2775], ["Co", "2a", 0, 0, 0.713], ["Cu", "2b", 0.5, 0, 0.5729]], "relaxed_in": "r²SCAN", "starting_structure": "a calculated one from the Alexandria database"}, "values": {"sites": {"La1": {"Vzz_1e21_V_per_m2": -6.28, "asymmetry": 0.61, "isotope": "139La", "quadrupole_coupling_size_MHz": 31.3, "highest_NQR_line_MHz": 6.44}, "La2": {"Vzz_1e21_V_per_m2": 4.95, "asymmetry": 0.32, "isotope": "139La", "quadrupole_coupling_size_MHz": 24.7, "highest_NQR_line_MHz": 5.23}, "Co": {"Vzz_1e21_V_per_m2": 5.17, "asymmetry": 0.09, "isotope": "59Co", "quadrupole_coupling_size_MHz": 52.5, "highest_NQR_line_MHz": 11.2}, "Cu": {"Vzz_1e21_V_per_m2": -5.76, "asymmetry": 0.6, "Vzz_axis": "along a", "isotope": "63Cu", "quadrupole_coupling_size_MHz": 30.6, "highest_NQR_line_MHz": 16.2}}}, "ground_state": {"method": "r²SCAN", "program": "dft", "energy_above_hull_meV_per_atom": 97, "magnetic_order": "antiferromagnetic"}, "notes_on_the_results": {"notes": ["By Löwdin's projections, Cu's d orbitals hold 9.69 electrons, and dxy + dx²−y² − (dxz + dyz)/2 − dz² is 0.00, with z along the axis of Vzz. These counts move charge from anions to cations, so they compare only between sites with like neighbours, and to about 0.03 electron. A positive imbalance makes Vzz more positive, but uneven p orbitals, which aren't counted, often outweigh it.", "At La1, La2 and Co, a coarser mesh of k-points may change the gradient by up to a quarter, or by 0.04 × 10²¹ V/m² where it is small."]}, "run_times": {"this_property": ["r²SCAN single point with electric field gradients, 2 runs (8 atoms, spin-polarised): 2.0 min (1,029 k-points) and 4.2 min (2,187 k-points) on 16 vCPUs (Intel Xeon).", "r²SCAN single point (8 atoms, 640 k-points, spin-polarised): 98 s on 16 vCPUs (Intel Xeon).", "Together these used 2.1 vCPU-hours."]}}